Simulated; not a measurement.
{"formula": "PbThI6", "space_group": "P-31c", "property": "phonon spectrum", "method": {"name": "harmonic phonons by finite displacements in r²SCAN+rVV10", "program": "The DFT code for the forces and phonopy 4.13 for the interpolation, with our own scripts for the force constants and sums", "known_error": "In our tests of r²SCAN on insulators without moments, the highest optical frequency at Γ, without any longitudinal shift, was typically 1.3% from the measured one (91 crystals) and the entropy at 298 K 1.2% (62), with nine in ten within about 6 and 4%, but one soft polar mode was 30% too low."}, "notes": ["The force constants are from frozen waves at 4 distinct wavevectors, on a superlattice that is at least 15 Å across.", "The LO–TO splitting is from Born charges and ε∞ found by perturbation theory with r²SCAN.", "The sums over the modes are given whether or not the crystal survives to each temperature, and leave out anharmonicity and thermal expansion.", "An instability between the calculated wavevectors could be missed, as could a weak one to a uniform strain.", "The Debye temperature is that of a Debye spectrum with the same mean frequency, and can lie far from the usual one, which rests on the sound waves.", "The dispersion's lines are in the reciprocal axes of the conventional cell, and run from Γ up to the wave that doubles the primitive cell. A point with * is interpolated, which is least sure for the lowest branches, and can make a real mode imaginary. At ζ = 0 the longitudinal modes have their shift for that direction.", "The vibrations are calculated without spin–orbit coupling, which can shift them with such heavy atoms.", "The remaining notes are on the crystal's structure and ground state.", "A real form can lie above another if it is made at high pressure or temperature. DFT can also misrank two forms, as r²SCAN puts rutile above anatase, and hcp Co above bcc.", "Without spin–orbit coupling, the gap in r²SCAN+rVV10 of a halide of Tl or Pb is typically about 10% too narrow.", "With spin–orbit coupling a gap in r²SCAN+rVV10 is usually too narrow, so it needn't be nearer the real one than the gap without."], "caution": "The crystal's structure or ground state is in some doubt; see the notes after the results.", "values": {"has_imaginary_modes": false, "highest_frequency_cm-1": 163, "optical_frequencies_at_gamma_cm-1": [24, 24, 26, 26, 26, 29, 29, 38, 38, 38, 40, 40, 40, 45, 45, 47, 48, 50, 50, 50, 56, 65, 65, 72, 74, 74, 74, 75, 80, 80, 86, 86, 89, 100, 100, 114, 114, 130, 130, 132, 136, 138, 139, 139, 163], "frequencies_at_zone_boundary_cm-1": {"A": [15, 15, 15, 15, 25, 25, 32, 32, 32, 32, 34, 34, 34, 34, 34, 34, 48, 48, 48, 48, 50, 50, 53, 53, 68, 68, 68, 68, 75, 75, 84, 84, 84, 84, 92, 92, 106, 106, 106, 106, 136, 136, 136, 136, 137, 137, 162, 162], "M": [20, 20, 22, 23, 25, 29, 29, 30, 32, 32, 32, 33, 34, 39, 40, 40, 41, 42, 45, 48, 49, 50, 51, 52, 65, 67, 69, 71, 74, 74, 77, 80, 83, 84, 85, 90, 101, 102, 116, 119, 133, 135, 135, 136, 138, 138, 144, 157], "L": [23, 23, 24, 24, 26, 26, 28, 28, 29, 29, 35, 35, 38, 38, 40, 40, 42, 42, 46, 46, 50, 50, 52, 52, 67, 67, 69, 69, 73, 73, 80, 80, 83, 83, 87, 87, 107, 107, 112, 112, 131, 131, 138, 138, 139, 139, 151, 151]}, "dispersion_cm-1": {"(ζ, 0, 0)": {"ζ = 0": [0, 0, 0, 24, 24, 26, 26, 26, 29, 30, 38, 38, 38, 40, 40, 40, 45, 45, 47, 48, 50, 50, 50, 56, 65, 65, 72, 74, 74, 75, 80, 80, 85, 86, 89, 90, 100, 104, 114, 114, 130, 132, 136, 138, 139, 139, 157, 163], "ζ = 1/4*": [10, 18, 23, 24, 26, 26, 28, 29, 30, 31, 34, 35, 35, 37, 39, 41, 43, 44, 46, 46, 49, 51, 51, 55, 67, 68, 70, 70, 74, 74, 74, 84, 84, 85, 86, 91, 104, 107, 109, 112, 132, 133, 136, 137, 137, 143, 153, 157], "ζ = 1/2": [20, 20, 22, 23, 25, 29, 29, 30, 32, 32, 32, 33, 34, 39, 40, 40, 41, 42, 45, 48, 49, 50, 51, 52, 65, 67, 69, 71, 74, 74, 77, 80, 83, 84, 85, 90, 101, 102, 116, 119, 133, 135, 135, 136, 138, 138, 144, 157]}, "(ζ, ζ, 0)": {"ζ = 0": [0, 0, 0, 24, 24, 26, 26, 26, 29, 30, 38, 38, 38, 40, 40, 40, 45, 45, 47, 48, 50, 50, 50, 56, 65, 65, 72, 74, 74, 75, 80, 80, 85, 86, 89, 90, 100, 104, 114, 114, 130, 132, 136, 138, 139, 139, 157, 163], "ζ = 1/3*": [22, 22, 24, 28, 28, 29, 29, 29, 30, 31, 33, 34, 34, 37, 37, 37, 44, 44, 48, 48, 49, 50, 50, 50, 68, 69, 69, 69, 71, 71, 79, 80, 80, 83, 89, 89, 103, 106, 106, 116, 133, 133, 136, 136, 141, 144, 144, 151], "ζ = 1/2": [20, 20, 22, 23, 25, 29, 29, 30, 32, 32, 32, 33, 34, 39, 40, 40, 41, 42, 45, 48, 49, 50, 51, 52, 65, 67, 69, 71, 74, 74, 77, 80, 83, 84, 85, 90, 101, 102, 116, 119, 133, 135, 135, 136, 138, 138, 144, 157]}, "(0, 0, ζ)": {"ζ = 0": [0, 0, 0, 24, 24, 26, 26, 29, 29, 29, 38, 38, 38, 40, 40, 40, 45, 45, 47, 48, 50, 50, 51, 56, 65, 65, 74, 74, 74, 75, 80, 80, 86, 86, 89, 95, 100, 100, 114, 114, 130, 130, 136, 138, 139, 139, 162, 163], "ζ = 1/4*": [8, 8, 13, 20, 20, 29, 29, 30, 30, 30, 34, 36, 36, 37, 37, 38, 47, 47, 49, 50, 50, 50, 50, 55, 66, 66, 72, 72, 74, 75, 82, 82, 86, 86, 90, 94, 102, 102, 111, 111, 132, 132, 136, 138, 138, 138, 162, 162], "ζ = 1/2": [15, 15, 15, 15, 25, 25, 32, 32, 32, 32, 34, 34, 34, 34, 34, 34, 48, 48, 48, 48, 50, 50, 53, 53, 68, 68, 68, 68, 75, 75, 84, 84, 84, 84, 92, 92, 106, 106, 106, 106, 136, 136, 136, 136, 137, 137, 162, 162]}}, "density_of_states": {"bin_width_cm-1": 10, "percent_of_modes": [0, 2, 14, 15, 12, 6, 6, 9, 9, 1, 5, 3, 0, 10, 4, 3, 0]}, "mean_frequency_cm-1": 70, "mean_frequency_by_element_cm-1": {"Pb": 57, "Th": 92, "I": 68}, "debye_temperature_of_the_mean_frequency_K": 133, "widest_gap_cm-1": 8, "branch_groups": [{"branches": 24, "range_cm-1": [0, 56], "kinetic_energy_percent": {"I": 77, "Pb": 13, "Th": 10}}, {"branches": 24, "range_cm-1": [64, 163], "kinetic_energy_percent": {"I": 73, "Th": 15, "Pb": 12}}], "zero_point_energy_meV_per_atom": 12.9, "vibrational_free_energy_meV_per_atom": {"50 K": 9, "100 K": -3, "200 K": -44, "298 K": -98, "600 K": -305, "1000 K": -641}, "vibrational_entropy_J_per_K_mol_atoms": {"50 K": 16.5, "100 K": 30.7, "200 K": 47.0, "298 K": 56.8, "600 K": 74.1, "1000 K": 86.9}, "isochoric_heat_capacity_J_per_K_mol_atoms": {"50 K": 17.8, "100 K": 22.5, "200 K": 24.3, "298 K": 24.6, "600 K": 24.9, "1000 K": 24.9}, "isochoric_specific_heat_at_298_K_J_per_g_K": 0.164, "mean_on_site_force_constant_N_per_m": {"Pb": 50, "Th": 152, "I": 46}, "rms_displacement_along_one_axis_at_298_K_Å": {"Pb": 0.166, "Th": 0.137, "I": 0.185}, "rms_displacement_along_one_axis_at_0_K_Å": {"Pb": 0.044, "Th": 0.037, "I": 0.052}, "rms_displacement_by_axis_at_298_K_Å": {"Pb": {"c": 0.167, "perpendicular to c": 0.166}, "Th": {"c": 0.135, "perpendicular to c": 0.138}, "I": {"c": 0.196, "perpendicular to c": 0.179}}}, "structure": {"cell": {"a": 7.624, "c": 14.1}, "sites": [["Pb", "2b", 0, 0, 0], ["Th", "2c", "1/3", "2/3", 0.25], ["I", "12i", -0.0087, 0.3456, 0.1267]], "relaxed_in": "r²SCAN+rVV10", "starting_structure": "a calculated one from the Materials Project"}, "ground_state": {"method": "r²SCAN+rVV10", "program": "dft", "energy_above_hull_meV_per_atom": 49, "magnetic_order": "none"}, "notes_on_the_results": {"notes": ["The optical frequencies at Γ are without the shift of the longitudinal modes, which takes none above the highest.", "The zone's boundary is listed only where a wave doubles the cell. The softest mode there has 68% of its kinetic energy on I, 16% on Pb and 16% on Th, and moves the atoms mostly perpendicular to c.", "The remaining notes are on the crystal's structure and ground state.", "The crystal lies 49 meV per atom above another structure of this formula, one from our own calculations in space group P2_1/m."]}, "run_times": {"this_property": ["r²SCAN+rVV10 single point (16 atoms, 24 k-points): 28 s on 4 vCPUs (AMD EPYC).", "r²SCAN+rVV10 single point, 40 runs: from 10 s (16 atoms, 24 k-points) to 36 s (32 atoms, 12 k-points) on 16 vCPUs (AMD EPYC), summing to 18 min.", "r²SCAN DFPT permittivity and Born charges with their ground state (16 atoms, 32 k-points, further k-points of its own for the field's response): 46 s on 16 vCPUs (AMD EPYC).", "phonopy, phonon spectrum and thermal properties from given force constants (16 atoms): 3 s on 4 vCPUs (AMD EPYC).", "phonopy, phonon density of states from given force constants (16 atoms): 3 s on 4 vCPUs (AMD EPYC).", "phonopy, phonon dispersion from given force constants (16 atoms): 1 s on 4 vCPUs (AMD EPYC).", "Together these used 5.0 vCPU-hours."]}}